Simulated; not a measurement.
{"formula": "Be2GeSiP4", "space_group": "I-4", "property": "effective masses", "method": {"name": "r²SCAN without spin–orbit coupling or phonons, as the bare bands' conductivity masses, averaged over each edge's carriers at 300 K", "program": "The DFT code and BoltzTraP2 26.3.1", "known_error": "In our tests against HSE06 with spin–orbit coupling, r²SCAN's mean masses were 8% off for the electrons of 12 semiconductors and 13% off for the holes of nine, which were mostly too light."}, "notes": ["A carrier's mass is the harmonic mean over directions.", "The distance to the next band is the least at one k-point, among the states within 0.1 eV of the edge.", "Spin–orbit coupling splits a degenerate valence top, and can make the holes' density-of-states mass lighter.", "Coordinates of k are in the reciprocal axes of the conventional cell."], "structure": {"cell": {"a": 5.151, "c": 10.295}, "sites": [["Be", "2a", 0, 0, 0], ["Be", "2c", 0, 0.5, 0.25], ["Ge", "2b", 0, 0, 0.5], ["Si", "2d", 0, 0.5, 0.75], ["P", "8g", 0.2306, 0.2437, 0.1274]], "relaxed_in": "r²SCAN", "starting_structure": "a calculated one from the Open Quantum Materials Database"}, "values": {"electron_mass_mₑ": 0.37, "electron_masses_by_direction_mₑ": {"in the ab plane": 0.34, "along c": 0.45}, "electron_density_of_states_mass_mₑ": 0.35, "effective_density_of_conduction_states_at_300_K_per_cm3": 5.2e+18, "conduction_bottom_at": "zone-boundary point k = (0, 0, 1)", "distance_to_the_next_conduction_band_eV": 0.38, "hole_mass_mₑ": 0.4, "hole_masses_by_direction_mₑ": {"in the ab plane": 0.39, "along c": 0.42}, "hole_density_of_states_mass_mₑ": 1.1, "effective_density_of_valence_states_at_300_K_per_cm3": 2.8e+19, "valence_top_at": "Γ", "distance_to_the_next_valence_band_eV": 0.0}, "ground_state": {"method": "r²SCAN", "program": "dft", "energy_above_hull_meV_per_atom": 0, "magnetic_order": "none"}, "notes_on_the_results": {"notes": ["Two bands meet at the valence top.", "The remaining notes are on the crystal's structure and ground state.", "At its size, the gap in r²SCAN is typically 20 to 40% too narrow, by our tests, and can be under half the real one."]}, "run_times": {"this_property": ["r²SCAN single point with band energies, 2 runs (8 atoms, 75 k-points): 5 s (bands at 67 k-points) and 15 s (bands at 160 k-points) on 4 vCPUs (AMD EPYC).", "r²SCAN single point with band energies, 4 runs (8 atoms, 75 k-points): from 6 s (bands at 254 k-points) to 8 s (bands at 320 k-points) on 16 vCPUs (AMD EPYC), summing to 27 s.", "BoltzTraP2, band interpolation and Boltzmann transport (8 atoms, 6 bands, 696 irreducible k-points): 40 s on 4 vCPUs (AMD EPYC).", "Together these used 11 vCPU-minutes."]}}